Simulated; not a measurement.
{"formula": "MnNp2N3", "space_group": "Immm", "property": "band gap", "method": {"name": "HSE06, without phonons or spin–orbit coupling", "program": "dft", "known_error": "In our tests HSE06 left no gap in two magnets that are measured to have one of about 1 eV or more."}, "notes": ["The calculation keeps the crystal's symmetry, so it could miss a gap that needs orbitals or charges to order, or atoms to pair.", "The remaining notes are on the crystal's structure and ground state.", "A partly filled 5f shell has several states in r²SCAN, and a calculation can end in one that is up to 0.1 eV per atom above the lowest, with another gap and another ranking of the magnetic orders. In our tests, r²SCAN's volumes for metals with moments on uranium, plutonium or americium ran from 6% too small to 15% too large.", "The ground state's moments on neptunium are the spins alone, without the orbital moments that spin–orbit coupling brings. The real moments on neptunium, and their order, may be quite different, and in many such metals they vanish.", "DFT can miss strong correlation in the 5f bands of neptunium, so the real states at the Fermi level may be quite different.", "r²SCAN can give a metal moments that are too large, or that the real one lacks, and can choose the wrong order."], "values": {"band_gap_eV": 0.0}, "structure": {"cell": {"a": 3.373, "b": 3.786, "c": 12.294}, "sites": [["Mn", "2a", 0, 0, 0], ["Np", "4i", 0, 0, 0.3535], ["N", "2d", 0.5, 0, 0.5], ["N", "4i", 0, 0, 0.1655]], "relaxed_in": "r²SCAN", "starting_structure": "a calculated one, made by putting other elements into a structure from the Materials Project or the Crystallography Open Database and relaxing it with the learned potential PET-OMat"}, "ground_state": {"method": "r²SCAN", "program": "dft", "energy_above_hull_meV_per_atom": 0, "band_gap_eV": 0.0, "band_gap_with_spin_orbit_eV": 0.0, "magnetic_order": "ferrimagnetic"}, "notes_on_the_results": {"notes": ["Neither spin has a gap at the Fermi level in HSE06.", "The remaining notes are on the crystal's structure and ground state.", "Spin–orbit coupling takes the ground state's density of states at the Fermi level from 0.30 to 0.39 per eV per atom."]}, "run_times": {"this_property": ["HSE06 single point with band energies, 2 runs (6 atoms, 243 k-points, bands at 10 k-points, spin-polarised): 4.5 to 8.1 min each on 16 vCPUs.", "PBEsol+U single point, 7 runs (6 atoms, 40 k-points, spin-polarised): 3 to 6 s each on 4 vCPUs (AMD EPYC), summing to 33 s.", "PBEsol+U search for the lowest filling of the orbitals (6 atoms, 40 k-points, spin-polarised, light settings): 55 s on 4 vCPUs (AMD EPYC).", "HSE06 single point with band energies, with its SCF unconverged, 2 runs (6 atoms, 243 k-points, bands at 10 k-points, spin-polarised): 87 s to 3.9 min each on 16 vCPUs (Intel Xeon).", "Together these used 4.9 vCPU-hours."]}}